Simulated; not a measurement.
{"formula": "C11H24BrNO2", "space_group": "P-1", "property": "band gap under pressure", "method": {"name": "r²SCAN+rVV10, from cells of slightly less and more volume with the shape and atoms relaxed, at 0 K", "program": "dft", "known_error": "In our tests of r²SCAN on nine mostly stiff crystals without moments, the gap's dE/d ln V was on average 1.0 eV from the measured one and its dE/dP 7 meV per GPa, though a soft crystal's error per GPa can be many times that."}, "notes": ["Its molecules, chains or layers are only weakly bound to one another, so the modulus, and any slope per GPa, is rough.", "The remaining notes are on the crystal's structure and ground state.", "In a crystal of molecules, the gap in r²SCAN+rVV10 was typically 35 to 45% narrower than by G₀W₀ in our tests."], "caution": "Some of these results are doubtful; see the notes after them.", "structure": {"cell": {"a": 6.923, "b": 7.204, "c": 13.491, "alpha": 85.09, "beta": 86.07, "gamma": 79.95}, "sites": [["C", "2i", 0.0337, 0.2875, 0.3027], ["C", "2i", 0.0439, 0.2205, 0.4129], ["C", "2i", 0.0653, 0.2548, 0.0888], ["C", "2i", 0.0935, 0.8249, 0.7463], ["C", "2i", 0.2027, 0.916, 0.9026], ["C", "2i", 0.2049, 0.2359, 0.5741], ["C", "2i", 0.1947, 0.304, 0.4641], ["C", "2i", 0.263, 0.579, 0.8678], ["C", "2i", 0.3612, 0.3088, 0.6273], ["C", "2i", 0.3919, 0.9708, 0.8575], ["C", "2i", 0.4307, 0.7748, 0.4079], ["H", "2i", 0.0228, 0.5609, 0.7052], ["H", "2i", 0.0242, 0.9735, 0.745], ["H", "2i", 0.0369, 0.2809, 0.0099], ["H", "2i", 0.0601, 0.2764, 0.6119], ["H", "2i", 0.1009, 0.744, 0.5487], ["H", "2i", 0.0819, 0.0659, 0.4205], ["H", "2i", 0.0878, 0.0413, 0.8982], ["H", "2i", 0.1207, 0.3731, 0.1151], ["H", "2i", 0.1675, 0.1235, 0.1029], ["H", "2i", 0.1598, 0.4588, 0.4564], ["H", "2i", 0.1824, 0.266, 0.2683], ["H", "2i", 0.1927, 0.4708, 0.8408], ["H", "2i", 0.2399, 0.8148, 0.7098], ["H", "2i", 0.2224, 0.868, 0.9812], ["H", "2i", 0.2358, 0.0807, 0.5804], ["H", "2i", 0.2864, 0.5484, 0.9471], ["H", "2i", 0.3385, 0.2661, 0.425], ["H", "2i", 0.3418, 0.2746, 0.7076], ["H", "2i", 0.3398, 0.4637, 0.6165], ["H", "2i", 0.3216, 0.7263, 0.3663], ["H", "2i", 0.4012, 0.5896, 0.8262], ["H", "2i", 0.4027, 0.7364, 0.4871], ["H", "2i", 0.4087, 0.9291, 0.397], ["H", "2i", 0.5455, 0.166, 0.8719], ["O", "2i", 0.4199, 0.1238, 0.8993], ["O", "2i", 0.5015, 0.8905, 0.795], ["N", "2i", 0.1265, 0.7643, 0.8556], ["Br", "2i", 0.2032, 0.7035, 0.1605]], "relaxed_in": "r²SCAN+rVV10", "starting_structure": "a measured one from the Crystallography Open Database"}, "values": {"gap_slope_with_pressure_meV_per_GPa": 10.9, "gap_slope_with_log_volume_eV": -0.12, "least_direct_gap_slope_with_log_volume_eV": -0.12, "hydrostatic_bulk_modulus_GPa": 11.4}, "ground_state": {"method": "r²SCAN+rVV10", "program": "dft", "energy_above_hull_meV_per_atom": 102, "band_gap_eV": 4.84, "magnetic_order": "none"}, "notes_on_the_results": {"notes": ["With 2% less and more volume (steps of 0.02 in ln V), and the shape and atoms relaxed, the pressure changes by +0.24 and −0.21 GPa, which is a bulk modulus of 11.4 GPa. Each 1% of volume changes a by 0.22%, b by 0.32% and c by 0.39%, and the angles too.", "The r²SCAN+rVV10 gap changes by +1 meV when squeezed and by −4 meV when stretched, so dE/d ln V is −0.12 eV and dE/dP is 10.9 meV per GPa. The two sides differ, so that slope is rough.", "The least direct gap changes by +1 meV when squeezed and by −4 meV when stretched, so its dE/d ln V is −0.12 eV and its dE/dP is 10.6 meV per GPa. The two sides differ, so that slope is rough.", "A slope of under 1 eV in the volume is within the method's error, so even its sign is unsure.", "The remaining notes are on the crystal's structure and ground state.", "Its volume ends 8% smaller than in the measured structure from which it began. The calculation leaves out thermal and zero-point expansion."]}, "run_times": {"this_property": ["r²SCAN+rVV10 relaxation in a fixed cell, 11 runs (78 atoms, 64 k-points): from 52 s (1 step) to 3.0 min (8 steps) on 16 vCPUs, summing to 22 min.", "r²SCAN+rVV10 single point with band energies, 3 runs (78 atoms, 16 k-points, bands at 38 k-points): 17 to 44 s each on 16 vCPUs (Intel Xeon), summing to 89 s.", "Together these used 6.3 vCPU-hours."]}}